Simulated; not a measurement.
{"formula": "Ni4Zn3Si", "space_group": "P4/mmm", "property": "optical response and colour of a metal", "method": {"name": "r²SCAN", "program": "dft", "known_error": "In our tests on 21 metals, its reflectance near 633 nm missed the measured one by 4 percentage points in the median, but by 19 to 28 in copper, TiN and AuAl₂, and in an earlier test by 38 in VN."}, "notes": ["The spectrum is that of independent particles, without local fields or spin–orbit coupling. The free electrons' damping isn't calculated, but taken as 0.1 eV. The transitions between bands are smeared by 0.1 eV, and their lifetimes, which would smooth peaks and dips, are left out.", "A reflectance is a flat surface's at normal incidence, and the colour is that of its mirror reflection in daylight. They and ε are means over polarisations. The film is free-standing and has that mean ε, and the sunlight is AM1.5G. The sphere is far smaller than the wavelength, and a value for a range is a mean over photon energy.", "The lowest plasmon is taken as the first energy at which ε₁ rises through zero with an ε₂ under 2, or under 5 if that zero is sharp. The strongest peak of energy loss can lie far higher. Over 8 eV ε₁ often grazes zero, so the plasmon can be many eV wide, and another zero could have counted. Its energy hasn't been tested against measurement."], "structure": {"cell": {"a": 2.692, "c": 12.607}, "sites": [["Ni", "2g", 0, 0, 0.1269], ["Ni", "2g", 0, 0, 0.3926], ["Zn", "1c", 0.5, 0.5, 0], ["Zn", "2h", 0.5, 0.5, 0.2541], ["Si", "1d", 0.5, 0.5, 0.5]], "relaxed_in": "r²SCAN", "starting_structure": "a calculated one from the Alexandria database"}, "values": {"unscreened_plasma_energy_of_free_electrons_eV": 5.48, "least_unscreened_plasma_energy_over_polarisations_eV": 5.16, "polarisation_of_plasmon_and_onset": "along c", "lowest_plasmon_eV": 16.88, "interband_onset_eV": null, "reflectance_percent": {"450 nm": 37, "550 nm": 54, "633 nm": 60, "650 nm": 61}, "permittivity_at_633_nm": {"ε1": -7.0, "ε2": 13}, "interband_ε2": {"0.5 eV": 87, "0.75 eV": 45, "1 eV": 29, "1.25 eV": 23, "1.5 eV": 17, "2 eV": 12, "3 eV": 9.0, "5 eV": 7.9}, "plasmonic_quality_−ε1/ε2_at_633_nm": 0.56, "colour_CIELAB": {"L*": 78, "a*": 0, "b*": 16, "C*": 16}, "sunlight_absorbed_by_an_opaque_piece_percent": 37, "daylight_through_a_10_nm_film_percent": 38, "width_of_hyperbolic_range_eV": 0.0, "absorption_of_a_small_sphere_in_water_um2_per_um3": {"400 to 700 nm": 24, "700 to 1350 nm": 5.2}, "mean_interband_ε2_from_800_to_2500_nm": 36}, "ground_state": {"method": "r²SCAN", "program": "dft", "energy_above_hull_meV_per_atom": 24, "magnetic_order": "none"}, "notes_on_the_results": {"notes": ["The free electrons' plasma energy is 5.48 eV (5.2 across c and 6.1 along c). The plasmon is given for light polarised along c, where the crystal conducts best. That polarisation's ε₁ first rises through zero at 3.61 eV, but with an ε₂ of 8.1 that is too damped to count as a plasmon. The lowest zero that is sharp, or has little loss, is the plasmon at 16.88 eV.", "Up to 8 eV, the mean ε₂ of the transitions between bands has a local peak of 11 at 4.2 eV. For light polarised along c, the ε₂ of the transitions between bands is already over 1 at 0.3 eV, the lowest energy that is looked at, so no onset is given. A clear window, in which it stays under 1 just above the plasmon, is looked for only where the plasmon lies under 5 eV.", "At 633 nm, by axis, ε is −5.4 + 13i across c and −10 + 12i along c. Depending on the polarisation, it reflects 57% across c and 67% along c, a contrast of 10 points.", "Between 0.5 and 5 eV, a small sphere of it in water absorbs with its most prominent peak at 2.60 eV, where its cross-section for each volume is 31 μm² per μm³ and ε is −3.1 + 8.5i for the polarisation that absorbs most. By 5 eV that cross-section has risen further, to 54. The sphere's plasmon needs ε₁ near −3.5 and a small ε₂.", "From 5.29 eV to 6.29 eV, ε₁ is negative for one polarisation and positive for another, and that is the widest of several such stretches. But to count as hyperbolic it has to be larger in size than ε₂ in both, and no such range is 0.05 eV wide. Within that stretch it comes nearest at 6.02 eV, where ε is 1.0 + 7.5i across c and −0.82 + 6.1i along c."]}, "run_times": {"this_property": ["r²SCAN single point with independent-particle optics (8 atoms, 676 k-points, 51 empty bands): 15 min on 4 vCPUs (AMD EPYC)."]}}